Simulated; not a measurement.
{"formula": "FeAsO4", "space_group": "I-4", "property": "refractive index and optical absorption", "method": {"name": "r²SCAN+U by independent particles, moved to HSE06's gap, without excitons, local fields, phonons or spin–orbit coupling", "program": "dft", "known_error": "We have no test on magnets, and in our tests on 54 other crystals with direct gaps over 1.2 eV, it missed the refractive index measured below the gap by 3% on average."}, "notes": ["In a magnet one shift for all transitions is crude, and those within an ion's own shell, which colour many such crystals, are missing.", "The onsets share the error of HSE06's gap. In our tests on 44 magnetic insulators of 3d metals, HSE06 missed the measured gap, mostly an edge of absorption, by 0.7 eV on average, and was usually too wide.", "The remaining notes are on the crystal's structure and ground state.", "In our tests on oxides, the gap in r²SCAN with a U missed measured ones by 0.5 eV on average, and was about as often too wide as too narrow.", "r²SCAN+U can choose the wrong magnetic order, or give one to a crystal that really has none."], "caution": "The crystal's structure or ground state is in some doubt; see the notes after the results.", "values": {"refractive_index_at_long_wavelengths": 1.66, "electronic_permittivity": 2.74, "refractive_index_at_589_nm": 1.69, "refractive_index_at_589_nm_by_polarisation": {"across c": 1.7, "along c": 1.68}, "birefringence_at_long_wavelengths": 0.02, "birefringence_at_589_nm": 0.021, "abbe_number": 26, "onset_of_direct_absorption_at_1_per_μm_eV": 4.62, "onset_above_band_gap_eV": 0.12, "onset_of_direct_absorption_at_10_per_μm_eV": 4.76, "direct_absorption_at_589_nm_per_μm": 0, "efficiency_of_an_ideal_solar_cell_0.5_μm_thick_by_direct_absorption_percent": 0.0}, "structure": {"cell": {"a": 5.233, "c": 7.803}, "sites": [["Fe", "2a", 0, 0, 0], ["As", "2c", 0, 0.5, 0.25], ["O", "8g", 0.1341, 0.2696, 0.1294]], "relaxed_in": "r²SCAN+U (U = 2.5 eV on Fe)", "starting_structure": "a calculated one from the Alexandria database"}, "ground_state": {"method": "r²SCAN+U", "program": "dft", "energy_above_hull_meV_per_atom": 46, "magnetic_order": "antiferromagnetic"}, "notes_on_the_results": {"notes": ["Every transition is moved up by 1.13 eV, which makes the least direct gap 4.62 eV, as in HSE06. The band gap in HSE06 is 4.50 eV, and without phonons nothing is absorbed between the two.", "The transition across r²SCAN+U's least direct gap is weak: its Kane energy 2|p|²/m is 0.11 eV, as a mean over polarisations (0.17 across c and 0.00 along c). That is summed over the 2 transitions within about 0.03 eV of the lowest. The first transition at that point whose mean Kane energy is 1 eV or more lies 2.53 eV higher.", "Up to 12 eV, the mean ε₂, smoothed by 0.1 eV, has 5 peaks, of which the lowest in energy and the most prominent are 2.3 at 5.7 eV, 2.6 at 6.4 eV, 1.4 at 8.8 eV and 1.9 at 10.1 eV.", "The remaining notes are on the crystal's structure and ground state.", "The crystal lies 46 meV per atom above another structure of this formula, one from our own calculations in space group Pbcn.", "Another structure of this formula, a measured one (COD 1544550) in space group P2_1/c, lies 44 meV per atom below the crystal."]}, "run_times": {"this_property": ["HSE06 single point (12 atoms, 32 k-points, spin-polarised): 13 s on 16 vCPUs (AMD EPYC).", "r²SCAN+U single point with independent-particle optics (12 atoms, 200 k-points, 100-point k-mesh for the optics, 108 bands, k·p interpolation between the k-points, spin-polarised): 29 s on 16 vCPUs (AMD EPYC).", "r²SCAN+U single point with independent-particle optics (12 atoms, 200 k-points, 1 k-point for the optics, 32 empty bands, spin-polarised): 20 s on 16 vCPUs (AMD EPYC).", "Together these used 17 vCPU-minutes."]}}